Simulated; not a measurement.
{"formula": "ThOsH6", "space_group": "R-3m", "property": "spin–orbit splittings at the band edges", "method": {"name": "r²SCAN with spin–orbit coupling", "program": "dft", "known_error": "In our tests on 11 semiconductors with no atom heavier than tellurium, r²SCAN's split-off energies were typically 5% under the measured ones (in Carrier and Wei, arXiv:cond-mat/0403409), while its gaps are usually too narrow, and its spin splittings have had only one test against measurement (Sakano et al., arXiv:1205.3005)."}, "notes": ["The bands, and so the gap, were made self-consistent with spin–orbit coupling, with no atom moved.", "The crystal has an inversion, which with time reversal keeps every level twofold, so no band's spins are split.", "Coordinates of k are in the reciprocal axes of the conventional cell.", "The remaining notes are on the crystal's structure and ground state.", "The gap in r²SCAN is typically 20 to 30% too narrow, by our tests."], "values": {"r²SCAN_gap_without_the_coupling_eV": 2.42, "r²SCAN_gap_with_the_coupling_eV": 2.37, "valence_top_at": "near k = (0.35, 0.01, 1.28)", "conduction_bottom_at": "near k = (0, 0.26, 0.09)", "valence_spin_splitting_meV": 0, "valence_spin_splitting_coefficient_α_eV_Å": 0, "conduction_spin_splitting_meV": 0, "conduction_spin_splitting_coefficient_α_eV_Å": 0}, "structure": {"cell": {"a": 4.546, "c": 11.63}, "sites": [["Th", "3a", 0, 0, 0], ["Os", "3b", 0, 0, 0.5], ["H", "18h", 0.1533, 0.8467, 0.2447]], "relaxed_in": "r²SCAN", "starting_structure": "a calculated one from the Alexandria database"}, "ground_state": {"method": "r²SCAN", "program": "dft", "energy_above_hull_meV_per_atom": 0, "magnetic_order": "none"}, "notes_on_the_results": {"notes": ["Without the coupling, neither edge is a threefold level that lies clear of the other bands, so no split-off energy is given."]}, "run_times": {"this_property": ["r²SCAN+SOC single point with band energies (8 atoms, 5×5×5 k-mesh, with a search for the band edges over many further k-points): 3 s on 16 vCPUs (AMD EPYC)."]}}